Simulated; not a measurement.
{"formula": "Hf4GaAsN2", "space_group": "P-6m2", "property": "plasma frequency and Fermi velocity", "method": {"name": "r²SCAN", "program": "The DFT code and BoltzTraP2 26.3.1", "known_error": "In our tests on 28 metals, its plasma frequencies missed the measured ones by 13% in the median and were mostly too high, most of all in the magnets Fe and FeSn, at 1.7 and 2.6 times the measured."}, "notes": ["BoltzTraP2 interpolated the bands from 320 irreducible k-points. The sums over the Fermi surface are at 300 K, without spin–orbit coupling. The plasma frequency is Drude's, unscreened. All electrons are taken to have one mean free path λ, which isn't calculated. Correlations that make electrons heavier are left out."], "values": {"plasma_frequency_eV": 3.6, "rms_fermi_velocity_1e5_m_per_s": 4.82, "resistivity_times_mean_free_path_1e-16_ohm_m2": 19.3, "lowest_plasma_frequency_eV": 2.47, "highest_plasma_frequency_eV": 4.04, "resistivity_times_mean_free_path_along_best_axis_1e-16_ohm_m2": 15.6, "resistivity_times_mean_free_path_along_worst_axis_1e-16_ohm_m2": 36.7}, "structure": {"cell": {"a": 3.31, "c": 12.933}, "sites": [["Hf", "2g", 0, 0, 0.3553], ["Hf", "2h", "1/3", "2/3", 0.1661], ["Ga", "1a", 0, 0, 0], ["As", "1d", "1/3", "2/3", 0.5], ["N", "2i", "2/3", "1/3", 0.2592]], "relaxed_in": "r²SCAN", "starting_structure": "a calculated one from the Open Quantum Materials Database"}, "ground_state": {"method": "r²SCAN", "program": "dft", "energy_above_hull_meV_per_atom": 112, "magnetic_order": "none"}, "notes_on_the_results": {"notes": ["The plasma frequency is 4.04 eV in the ab plane and 2.47 along c, with a root mean square of 3.60. On their own k-mesh, these sums have 0.33 states per eV and atom at the Fermi level.", "The resistivity times λ is 15.6 × 10⁻¹⁶ Ω m² in the ab plane and 36.7 along c, with a harmonic mean of 19.3."]}, "run_times": {"this_property": ["r²SCAN single point with band energies, 2 runs (8 atoms, 432 k-points): 19 s (bands at 72 k-points) and 28 s (bands at 132 k-points) on 4 vCPUs (AMD EPYC).", "r²SCAN single point with band energies, 3 runs (8 atoms, 432 k-points, bands at 320 k-points): 14 to 22 s each on 16 vCPUs (AMD EPYC), summing to 56 s.", "BoltzTraP2, band interpolation and Boltzmann transport, 3 runs (8 atoms, 7 bands): from 5 s (132 irreducible k-points) to 8 s (320 irreducible k-points) on 4 vCPUs (AMD EPYC), summing to 20 s.", "Together these used 19 vCPU-minutes."]}}